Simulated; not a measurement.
{"formula": "Ba3Y2OsO9", "space_group": "P-3m1", "property": "electric field gradients and quadrupole couplings", "method": {"name": "r²SCAN", "program": "dft", "known_error": "These runs use the DFT code's usual PAW data, as the ground state did."}, "notes": ["The gradients are for atoms at rest. Vzz is the tensor's principal value of largest size. A coupling is the size of eQVzz/h, for the isotope's tabulated quadrupole moment Q (Stone, IAEA, INDC(NDS)-0833, 2021). A site's number counts its element's sites in the structure's order.", "Spin–orbit coupling is left out, which can move the gradients at and beside Os. In our tests it moved some heavy elements' by next to nothing, and Bi's in Bi₂Se₃ by over half.", "We haven't compared a gradient at Os with measurement, so the known error doesn't cover it.", "The gradients are those of the magnetic state, whose order, uneven filling of the orbitals or slight distortion can give a site a gradient or an asymmetry that the structure's symmetry forbids. Where it makes a site's atoms differ, the largest is given. An NQR line leaves out the hyperfine field of that order, which would split it.", "The gradient at Os depends on how its open d shell is filled, which spin–orbit coupling, left out here, can change. In our tests on four salts of Fe with nearly degenerate d orbitals, the splittings were mostly 1.6 to 3 times too large.", "The remaining notes are on the crystal's structure and ground state.", "Without a U, r²SCAN can turn an insulating oxide or halide with moments into a metal.", "The magnetic orders were compared without spin–orbit coupling, which is strong on Os, and can change which is lowest.", "r²SCAN can give a metal moments that are too large, or that the real one lacks, and can choose the wrong order."], "caution": "Some of these results are doubtful; see the notes after them.", "structure": {"cell": {"a": 6.025, "c": 7.345}, "sites": [["Ba", "1a", 0, 0, 0], ["Ba", "2d", "1/3", "2/3", 0.3153], ["Y", "2d", "1/3", "2/3", 0.8276], ["Os", "1b", 0, 0, 0.5], ["O", "3e", 0.5, 0, 0], ["O", "6i", 0.1516, 0.8484, 0.6489]], "relaxed_in": "r²SCAN", "starting_structure": "a guess, made by putting other elements into another crystal's structure, and relaxing or resizing it with learned potentials"}, "values": {"sites": {"Ba1": {"Vzz_1e21_V_per_m2": 4.07, "asymmetry": 0.0, "isotope": "137Ba", "quadrupole_coupling_size_MHz": 23.2, "highest_NQR_line_MHz": 11.6}, "Ba2": {"Vzz_1e21_V_per_m2": -3.2, "asymmetry": 0.0, "isotope": "137Ba", "quadrupole_coupling_size_MHz": 18.3, "highest_NQR_line_MHz": 9.13}, "Y": {"Vzz_1e21_V_per_m2": -0.47, "asymmetry": 0.0}, "Os": {"Vzz_1e21_V_per_m2": -2.03, "asymmetry": 0.0, "Vzz_axis": "along c", "isotope": "189Os", "quadrupole_coupling_size_MHz": 42.2, "highest_NQR_line_MHz": 21.1}, "O1": {"Vzz_1e21_V_per_m2": -3.55, "asymmetry": 0.02, "isotope": "17O", "quadrupole_coupling_size_MHz": 2.19, "highest_NQR_line_MHz": 0.658}, "O2": {"Vzz_1e21_V_per_m2": 3.75, "asymmetry": 0.13, "isotope": "17O", "quadrupole_coupling_size_MHz": 2.32, "highest_NQR_line_MHz": 0.694}}}, "ground_state": {"method": "r²SCAN", "program": "dft", "energy_above_hull_meV_per_atom": 6, "magnetic_order": "ferromagnetic", "kind_of_order_is_decided_in_this_method": false}, "notes_on_the_results": {"notes": ["At Os, a coarser mesh of k-points changes the gradient by 7%.", "By Löwdin's projections in the DFT code, Os's d orbitals hold 5.57 electrons, and dxy + dx²−y² − (dxz + dyz)/2 − dz² is −0.06, with z along the axis of Vzz. These counts move charge from anions to cations, so they compare only between sites with like neighbours, and to about 0.03 electron. A positive imbalance makes Vzz more positive, but uneven p orbitals, which aren't counted, often outweigh it.", "At Ba1, Ba2, Y, O1 and O2, a coarser mesh of k-points may change the gradient by up to a quarter, or by 0.04 × 10²¹ V/m² where it is small.", "The remaining notes are on the crystal's structure and ground state.", "The magnetic order is undecided, since the lowest states are too close to rank with confidence.", "The Os ions lie on a symmetry axis and, by a rough count from the net moment, may have their d level partly filled. Uniform strains that split it led to no clearly lower state, but no run started from a Jahn–Teller distortion that alternates from ion to ion. So r²SCAN could have missed a gap that needs such a distortion, or an order of the orbitals or charges.", "The ground state's Fermi level lies about 0.5 eV above a gap of about 0.5 eV, with 2 electrons between them for every 15 atoms, and about 0.2 eV below a gap of about 0.5 eV, with 1 hole between them for every 15 atoms.", "Spin–orbit coupling takes the ground state's density of states at the Fermi level from 0.38 to 0.25 per eV per atom."]}, "run_times": {"this_property": ["r²SCAN single point with electric field gradients (15 atoms, 972 k-points, spin-polarised): 3.8 min on 4 vCPUs (Intel Xeon).", "r²SCAN single point with electric field gradients on a coarser k-mesh as a check (15 atoms, 448 k-points, spin-polarised): 2.0 min on 4 vCPUs (Intel Xeon).", "r²SCAN single point (15 atoms, 8×8×8 k-mesh, spin-polarised): 42 s on 16 vCPUs (Intel Xeon).", "Together these used 35 vCPU-minutes."]}}